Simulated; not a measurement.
{"formula": "SnO2", "space_group": "Pbcn", "property": "point defect", "of": {"defect": "interstitial Li"}, "method": {"name": "r²SCAN supercell at one k-point, searched from several starting structures in PBEsol, corrected for its size, and set against HSE06's band edges", "program": "VASP 6.6.1, with our DFT code for the band edges and the permittivity, and pydefect 0.10.1 for the correction"}, "notes": ["Charges from +1 to −1 were calculated, in a supercell of 96 atoms whose images lie 11.1 Å apart. There, at one mean-value k-point, away from Γ, VASP relaxed eight defect structures with PBEsol, and then, with r²SCAN, the best at each charge that the defect held. A relaxation stops, often at its first step in the second functional, once it is predicted to gain under 4 meV more in the first or 8 meV in the second, and that gain is counted. One that runs out of steps may have up to 50 meV left. The size correction (after Kumagai and Oba) uses a static permittivity of 11.4 to 12.0 by axis.", "The remaining notes are on the crystal's structure and ground state.", "The gap of an oxide of Zn, Cd, In or tetravalent Sn in r²SCAN is often half the real one."], "caution": "Some of these results are doubtful; see the notes after them.", "values": {"host_band_gap_eV": 3.13, "stable_charges": [1, 0], "transition_levels": [{"charges": "+1/0", "above_valence_band_eV": 3.11, "below_conduction_band_eV": 0.02, "kind": "shallow donor"}], "formation_energy_with_fermi_level_at_valence_band_top_eV": {"+1": -2.83, "0": 0.28}, "formation_energy_with_fermi_level_in_mid_gap_eV": -1.27, "growth_for_these_energies": {"favours_the_defect": "most", "chemical_potentials_from_elements_at_0_K_eV": {"Li": -2.02}, "in_equilibrium_with": ["elemental Sn", "solid Li₂SnO₃"]}}, "structure": {"cell": {"a": 4.731, "b": 5.745, "c": 5.239}, "sites": [["Sn", "4c", 0, 0.1651, 0.25], ["O", "8d", 0.2298, 0.1077, 0.5789]], "relaxed_in": "r²SCAN", "starting_structure": "a calculated one from the Open Quantum Materials Database"}, "ground_state": {"method": "r²SCAN", "program": "our DFT code", "energy_above_hull_meV_per_atom": 17, "magnetic_order": "none"}, "notes_on_the_results": {"notes": ["Aligned by the mean electrostatic potential, HSE06's valence-band top lies 0.89 eV below r²SCAN's, and its conduction-band bottom 0.14 eV above r²SCAN's, whose gap is 2.10 eV with the supercell's settings. These values leave out spin–orbit coupling, which hardly changes the ground state's gap. Unless it is said below, a deep level stays put while those edges move, so its depth changes by that edge's shift.", "The level (+1/0) is shallow: no deeper state of its electron was found by a search that began in PBEsol, and a hydrogen-like model with a calculated band mass of 0.21 free-electron masses binds it by roughly 0.022 eV.", "At a charge of +1, it has 6 O at 1.98 to 2.09 Å.", "From its element at 0 K, whatever else that would form, it costs 2.02 eV less.", "O₂ is taken as no richer than at 1000 K and 1 bar, and all else is at 0 K. With the Fermi level less than 2.83 eV above the valence-band top its energy is below zero, so it would form until it had pushed the Fermi level back.", "Only the nearest neighbours are listed, so longer bonds may be left out. HSE06 often makes so wide a gap too narrow, by a few tenths of an eV or, in the widest, by over 2 eV, so levels may lie further from one edge or both than is given, and one just inside the true gap may be missed. The edges' error also passes into the formation energies of charged states, and of those with a shallow or localised carrier.", "The remaining notes are on the crystal's structure and ground state.", "The crystal lies 17 meV per atom above another structure of this formula, one from the Materials Project in space group P4_2/mnm."], "on_the_method": {"known_error": "This sort of defect wasn't checked systematically, but donors' levels deeper than 0.1 eV were 0.4 eV from measured ones on average, and anion vacancies' 0.6 eV; formation energies were 0.5 eV off for Schottky and Frenkel pairs, nearly all in halides, and a like calculation of neutral oxygen vacancies was 0.8 eV off."}}, "run_times": {"this_property": ["Our DFT code, r²SCAN single point (12 atoms, 72 k-points): 7 s on 4 vCPUs (Intel Xeon Platinum 8488C).", "Our DFT code, HSE06 single point with band energies (12 atoms, 64 k-points, bands at 2 k-points): 21 s on 16 vCPUs (Intel Xeon 6975P-C).", "Our DFT code, r²SCAN single point with band energies (12 atoms, 128 k-points, bands at 4 k-points): 5 s on 4 vCPUs (AMD EPYC).", "Our DFT code, r²SCAN DFPT Γ-point phonons, permittivity and Born charges with their ground state (12 atoms, 120 k-points, further k-points of its own for the field's response): 2.6 min on 4 vCPUs (Intel Xeon 6975P-C).", "pydefect, finite-size charge corrections, 8 runs: 2 to 3 s each on 4 vCPUs (Intel Xeon), summing to 18 s.", "Its runs, timed or not, include those on the perfect crystal, and any on an element, but not those behind its hull of competing phases."]}}